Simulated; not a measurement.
{"property": "hyperfine couplings of a paramagnetic defect, as ESR and ENDOR would see them", "host": "4H-SiC", "formula": "SiC", "defect": "O on a site of C next to O on a site of C", "symbol": "O_C–O_C", "charge": 1, "spin_S": "1/2", "lies_on": "the hexagonal site of C and the hexagonal site of C", "method": "Every coupling is calculated by DFT, and not measured, in the plane-wave PAW program VASP 6.6.1 (a patched build), with the tensors as in Szász, Hornos, Marsman and Gali (Phys. Rev. B 88, 075202). Each is under its method's name: the screened hybrid HSE06; DD-PBE0, an unscreened hybrid with a share of 1/ε∞ = 0.151 of exact exchange (with ε∞ from r²SCAN in our DFT code); the meta-GGA r²SCAN; or the GGA PBEsol. With less exact exchange a trapped carrier tends to spread further. The cell has 160 sites, on r²SCAN's lattice from our DFT code, with the Γ point alone, a cutoff of 400 eV and the PAW files C, O and Si_GW. The starting structure and the spin came from an earlier search over sites, shapes and spins, in r²SCAN and HSE06 in our DFT code. HSE06 relaxed it at that spin, aiming at forces under 0.05 eV/Å. Each method was then made self-consistent at that one structure and spin, from HSE06's orbitals. To show the one k-point's error, which is probably smaller in the hybrids, PBEsol was also run on a 2×2×2 Monkhorst–Pack mesh. The contact term includes VASP's perturbative term for the core's polarisation at C and O, which VASP finds with a GGA's potential in every method. It leaves out the frozen core's polarisation at Si. The calculation is scalar-relativistic, with no spin–orbit coupling, and so has no g shift and no orbital term. It has no vibrations either. Nuclear spins, moments and abundances are from EasySpin's table, after Stone (IAEA INDC(NDS)-0658 and 0650).", "lab_check": "For nuclei other than transition-metal guests' own, the method passed its check against 73 measured couplings of 45 centres: HSE06's median error in a coupling's size was 7%, with 65 within 30%. DD-PBE0's was 7%, r²SCAN's 10% and PBEsol's 19%. HSE06's median error in 16 measured quadrupole couplings' sizes was 8%, and 58 of 71 centres had the point group of their source's model. Signs weren't checked, and many of the measured values were read from abstracts or from others' tables. Another 8 measured centres have no finished calculation.", "known_error": "In tests in HSE06 on a few centres, the largest coupling of the atom with the most spin changed by up to 7% in a cell twice as large (5 centres, in SiC, AlN, Si₃N₄ and HfO₂), by up to 3% with a higher cutoff and finer grids (9 centres), and by under 1% when relaxed further (10). In the first two of those tests, weaker couplings changed by up to 11% and 6%. All of those were at the Γ point. For five more centres in smaller cells of InGaZnO₄, In₂O₃ and ZnO, three of them at a mean-value point, the higher cutoff and finer grids changed none by over 4%. In narrower gaps the spin reaches further, and the errors are larger: for Se⁺ in Si, in PBEsol, 512 sites on a mesh changed the nearest Si's coupling by about 20%, and a weaker one by over a factor of two. Each PAW file was tested on a few small radicals or free ions, against all-electron X2C in PySCF in the same functional, with the coupling's operator by our own code. Each isotope below has VASP's error in a for the worst test with s-like spin, and for the worst with pure p or d spin, whose a comes from polarisation alone, where there was such a test. Those errors are percentages of the all-electron HSE06 value, and a positive one lies on the side away from zero. With p or d spin, much of r²SCAN's and PBEsol's difference from HSE06 in a is this error in the core's treatment, so b and the atoms' spins compare the functionals more fairly. The field gradients weren't tested in that way. Quadrupole couplings of B, Zn, Ga, Ge and In may be somewhat off. Searching 61 defects again, with three times the random moves, found a lower state at 7 of their 183 stable charges (4%).", "definitions": "Couplings are for H = S·A·I, with the state's whole spin S, and include the sign of the isotope's magnetic moment. The isotropic part a is the contact term. The axial part b is half of the dipolar principal value of largest size, so an axial tensor has a + 2b along its axis and a − b across it. At g = 2, 28.0 MHz splits a line by 1 mT. Vzz is the electric field gradient's principal value of largest size, and η is |Vxx − Vyy|/|Vzz|. In the methods other than HSE06, b and Vzz are from the principal values whose axes lie nearest to HSE06's. An atom's spin is the net spin, in electrons, of all the space that is nearer to it than to any other atom, so a vacancy's is shared among its neighbours. The parts by angular momentum are those within its PAW sphere, which misses much of a diffuse orbital and can take in some of a neighbour's. Places are in Å from the defect's middle. They and the axes are in the Cartesian frame of the primitive cell below. A small v is a vacancy.", "notes": ["In the search this charge was never the lowest, at any Fermi level in the gap, so it would be seen only out of equilibrium, as after light or irradiation."], "structure_in_HSE06": {"in_words": "One O lies 0.39 Å from a 4-fold site of C, with 3 Si at 1.81 to 1.87 Å. One O lies between the sites, with 2 Si at 1.68 to 1.71 Å. A 4-fold site of C is empty, 3.41 Å from the O and 1.04 Å from the O. Those two atoms are 2.52 Å apart. Of the host's other atoms, these have drawn together: Si–Si from 3.08 to 2.36 Å.", "atoms_as_element_x_y_z_spin": ["O 1.97 -0.05 -0.11 0.00", "O -0.52 0.27 0.09 0.08", "Si -0.59 -1.25 0.79 0.08", "Si -1.28 1.69 0.67 0.00", "Si 3.25 -1.09 0.63 0.00", "Si 1.67 -0.19 -1.92 0.01", "Si 1.68 1.65 0.63 0.00", "Si -2.95 -1.29 0.73 0.04", "Si -1.46 -0.25 -1.97 0.39", "C 0.19 2.59 0.01 0.00"]}, "spin_on_all_atoms_by_element": {"HSE06": {"C": 0.23, "O": 0.09, "Si": 0.69}, "DD-PBE0": {"C": 0.23, "O": 0.08, "Si": 0.68}, "r²SCAN": {"C": 0.23, "O": 0.08, "Si": 0.69}, "PBEsol": {"C": 0.26, "O": 0.08, "Si": 0.67}, "PBEsol on the mesh": {"C": 0.26, "O": 0.08, "Si": 0.66}}, "isotopes": {"¹⁷O": {"I": "5/2", "γ/2π_MHz/T": -5.774, "Q_barn": -0.0256, "natural_abundance_percent": 0.038, "tests_on_radicals": {"with s-like spin": {"all_electron_a_in_HSE06_MHz": -275, "VASP's_error_percent": {"HSE06": 3, "r²SCAN": 15, "PBEsol": 6}}, "with pure p spin": {"all_electron_a_in_HSE06_MHz": -58.8, "VASP's_error_percent": {"HSE06": 5, "r²SCAN": 69, "PBEsol": 19}}, "VASP's_error_in_b_in_HSE06_percent": 2}}, "²⁹Si": {"I": "1/2", "γ/2π_MHz/T": -8.465, "natural_abundance_percent": 4.6832, "tests_on_radicals": {"with s-like spin": {"all_electron_a_in_HSE06_MHz": -416, "VASP's_error_percent": {"HSE06": 1, "r²SCAN": -5, "PBEsol": 2}}, "with pure p spin": {"all_electron_a_in_HSE06_MHz": -145, "VASP's_error_percent": {"HSE06": 3, "r²SCAN": -15, "PBEsol": 8}}, "VASP's_error_in_b_in_HSE06_percent": -1}}, "¹³C": {"I": "1/2", "γ/2π_MHz/T": 10.708, "natural_abundance_percent": 1.07, "tests_on_radicals": {"with s-like spin": {"all_electron_a_in_HSE06_MHz": 288, "VASP's_error_percent": {"HSE06": 1, "r²SCAN": 9, "PBEsol": 5}}, "with pure p spin": {"all_electron_a_in_HSE06_MHz": 83.2, "VASP's_error_percent": {"HSE06": 5, "r²SCAN": 40, "PBEsol": 19}}, "VASP's_error_in_b_in_HSE06_percent": 3}}}, "about_the_shells": "No symmetry was imposed on the runs. The approximate point group has those of the crystal's operations that keep the nearby atoms within 0.07 Å (0.2 Å in a flexible network, if its bonds match), and the main spins and their couplings within 15%, in HSE06 or on a mesh if one was run. Spins and tensors are averaged over it, since the supercell and its k-point often have less symmetry than the defect. Where they split like nuclei by more than that, the group found is too low. A shell is the nuclei of one element that lie about as far from the defect's middle and whose principal values match within about 5% of the largest, by symmetry or by chance. Its values are their mean, and its place, neighbours and axis are those of one of them. Only the defect's own atoms, those with the most spin and the most strongly coupled are given, and none that lies nearly as close to the defect's image in the next cell. The values are for one frozen structure, whose spin can be gathered on fewer atoms than ESR finds. A real centre that hops or tunnels between like distortions shows their average, and one on another of the host's sites may differ.", "approximate_point_group": "C1", "shells": [{"nucleus": "¹⁷O", "count": 1, "role": "the defect's own", "place_Å": "-0.52 0.27 0.09", "from_the_nearest_atom_with_the_most_spin_Å": 2.32, "neighbours": "2 Si at 1.68 to 1.71 Å", "spin_on_each_atom": {"HSE06": 0.08, "DD-PBE0": 0.078, "r²SCAN": 0.079, "PBEsol": 0.072, "PBEsol on the mesh": 0.073}, "spin_in_its_sphere_in_HSE06": {"s": 0.008, "p": 0.041}, "isotropic_a_MHz": {"HSE06": -77.9, "DD-PBE0": -74.4, "r²SCAN": -80.2, "PBEsol": -66.4, "PBEsol on the mesh": -65.7}, "core's_part_of_a_in_HSE06_MHz": 6.0, "axial_b_MHz": {"HSE06": -9.58, "DD-PBE0": -9.18, "r²SCAN": -9.95, "PBEsol": -7.88, "PBEsol on the mesh": -8.12}, "principal_values_in_HSE06_MHz": [-97.0, -68.8, -67.8], "axis_of_b_in_HSE06": "0.59 0.35 0.73", "quadrupole_coupling_eQVzz/h_MHz": {"HSE06": 4.78, "DD-PBE0": 4.72, "r²SCAN": 4.72, "PBEsol": 4.53, "PBEsol on the mesh": 4.5}, "η_in_HSE06": 0.93}, {"nucleus": "¹⁷O", "count": 1, "role": "the defect's own", "place_Å": "1.97 -0.05 -0.11", "from_the_nearest_atom_with_the_most_spin_Å": 3.91, "neighbours": "3 Si at 1.81 to 1.87 Å", "spin_on_each_atom": {"HSE06": 0.005, "DD-PBE0": 0.005, "r²SCAN": 0.005, "PBEsol": 0.006, "PBEsol on the mesh": 0.005}, "spin_in_its_sphere_in_HSE06": {"p": 0.003}, "isotropic_a_MHz": {"HSE06": -0.51, "DD-PBE0": -0.52, "r²SCAN": -1.13, "PBEsol": -0.59, "PBEsol on the mesh": -0.38}, "core's_part_of_a_in_HSE06_MHz": 0.48, "axial_b_MHz": {"HSE06": -0.61, "DD-PBE0": -0.65, "r²SCAN": -0.64, "PBEsol": -0.75, "PBEsol on the mesh": -0.7}, "principal_values_in_HSE06_MHz": [-1.72, 0.22, -0.03], "axis_of_b_in_HSE06": "-0.18 0.18 0.97", "quadrupole_coupling_eQVzz/h_MHz": {"HSE06": 6.69, "DD-PBE0": 6.59, "r²SCAN": 6.58, "PBEsol": 6.27, "PBEsol on the mesh": 6.34}, "η_in_HSE06": 0.05}, {"nucleus": "²⁹Si", "count": 1, "role": "the one with the most spin in HSE06", "place_Å": "-1.46 -0.25 -1.97", "neighbours": "3 C at 1.87 to 1.88 Å", "spin_on_each_atom": {"HSE06": 0.386, "DD-PBE0": 0.369, "r²SCAN": 0.387, "PBEsol": 0.32, "PBEsol on the mesh": 0.324}, "spin_in_its_sphere_in_HSE06": {"s": 0.039, "p": 0.145, "d": 0.005}, "isotropic_a_MHz": {"HSE06": -339, "DD-PBE0": -313, "r²SCAN": -375, "PBEsol": -256, "PBEsol on the mesh": -287}, "axial_b_MHz": {"HSE06": -48.4, "DD-PBE0": -46.6, "r²SCAN": -48.0, "PBEsol": -41.1, "PBEsol on the mesh": -41.2}, "principal_values_in_HSE06_MHz": [-436, -293, -289], "axis_of_b_in_HSE06": "-0.09 -0.07 0.99"}, {"nucleus": "²⁹Si", "count": 1, "place_Å": "-0.59 -1.25 0.79", "from_the_nearest_atom_with_the_most_spin_Å": 3.06, "neighbours": "1 O at 1.68 Å, 2 C at 1.87 to 1.88 Å and 1 Si at 2.36 Å", "spin_on_each_atom": {"HSE06": 0.081, "DD-PBE0": 0.08, "r²SCAN": 0.083, "PBEsol": 0.078, "PBEsol on the mesh": 0.079}, "spin_in_its_sphere_in_HSE06": {"s": 0.006, "p": 0.026, "d": 0.004}, "isotropic_a_MHz": {"HSE06": -54.3, "DD-PBE0": -51.0, "r²SCAN": -58.8, "PBEsol": -46.2, "PBEsol on the mesh": -56.1}, "axial_b_MHz": {"HSE06": -9.49, "DD-PBE0": -9.4, "r²SCAN": -10.3, "PBEsol": -8.84, "PBEsol on the mesh": -9.11}, "principal_values_in_HSE06_MHz": [-73.3, -45.3, -44.3], "axis_of_b_in_HSE06": "0.84 0.30 -0.45"}, {"nucleus": "¹³C", "count": 1, "place_Å": "-3.00 -1.15 -2.54", "from_the_nearest_atom_with_the_most_spin_Å": 1.87, "neighbours": "4 Si at 1.87 to 1.89 Å", "spin_on_each_atom": {"HSE06": 0.066, "DD-PBE0": 0.065, "r²SCAN": 0.064, "PBEsol": 0.063, "PBEsol on the mesh": 0.061}, "spin_in_its_sphere_in_HSE06": {"s": 0.006, "p": 0.025}, "isotropic_a_MHz": {"HSE06": 35.9, "DD-PBE0": 33.4, "r²SCAN": 41.4, "PBEsol": 27.6, "PBEsol on the mesh": 26.6}, "core's_part_of_a_in_HSE06_MHz": -4.61, "axial_b_MHz": {"HSE06": 5.63, "DD-PBE0": 5.57, "r²SCAN": 5.72, "PBEsol": 5.27, "PBEsol on the mesh": 5.01}, "principal_values_in_HSE06_MHz": [47.2, 30.6, 30.0], "axis_of_b_in_HSE06": "0.56 0.24 0.79"}, {"nucleus": "²⁹Si", "count": 1, "place_Å": "-2.99 -1.12 -4.42", "from_the_nearest_atom_with_the_most_spin_Å": 3.01, "neighbours": "4 C at 1.87 to 1.88 Å", "spin_on_each_atom": {"HSE06": 0.029, "DD-PBE0": 0.029, "r²SCAN": 0.029, "PBEsol": 0.029, "PBEsol on the mesh": 0.029}, "spin_in_its_sphere_in_HSE06": {"s": 0.004, "p": 0.009, "d": 0.005}, "isotropic_a_MHz": {"HSE06": -37.4, "DD-PBE0": -36.2, "r²SCAN": -39.3, "PBEsol": -32.4, "PBEsol on the mesh": -40.7}, "axial_b_MHz": {"HSE06": -3.61, "DD-PBE0": -3.53, "r²SCAN": -3.75, "PBEsol": -3.28, "PBEsol on the mesh": -3.09}, "principal_values_in_HSE06_MHz": [-44.7, -34.4, -33.2], "axis_of_b_in_HSE06": "-0.29 -0.16 0.94"}, {"nucleus": "²⁹Si", "count": 1, "place_Å": "-2.95 -1.29 0.73", "from_the_nearest_atom_with_the_most_spin_Å": 3.25, "neighbours": "3 C at 1.86 to 1.93 Å and 1 Si at 2.36 Å", "spin_on_each_atom": {"HSE06": 0.039, "DD-PBE0": 0.041, "r²SCAN": 0.036, "PBEsol": 0.045, "PBEsol on the mesh": 0.043}, "spin_in_its_sphere_in_HSE06": {"s": -0.004, "p": -0.005, "d": 0.01}, "isotropic_a_MHz": {"HSE06": 32.8, "DD-PBE0": 27.9, "r²SCAN": 34.8, "PBEsol": 14.5, "PBEsol on the mesh": 15.5}, "axial_b_MHz": {"HSE06": 2.92, "DD-PBE0": 2.59, "r²SCAN": 3.29, "PBEsol": 1.73, "PBEsol on the mesh": 1.76}, "principal_values_in_HSE06_MHz": [38.7, 31.8, 27.9], "axis_of_b_in_HSE06": "0.81 0.54 -0.25"}, {"nucleus": "¹³C", "count": 1, "place_Å": "-3.04 -1.15 2.62", "from_the_nearest_atom_with_the_most_spin_Å": 4.93, "neighbours": "4 Si at 1.85 to 1.90 Å", "spin_on_each_atom": {"HSE06": 0.013, "DD-PBE0": 0.013, "r²SCAN": 0.013, "PBEsol": 0.013, "PBEsol on the mesh": 0.015}, "spin_in_its_sphere_in_HSE06": {"s": 0.003, "p": 0.005}, "isotropic_a_MHz": {"HSE06": 19.9, "DD-PBE0": 19.9, "r²SCAN": 21.2, "PBEsol": 20.5, "PBEsol on the mesh": 16.9}, "core's_part_of_a_in_HSE06_MHz": -0.42, "axial_b_MHz": {"HSE06": 1.03, "DD-PBE0": 1.01, "r²SCAN": 1.09, "PBEsol": 0.95, "PBEsol on the mesh": 1.28}, "principal_values_in_HSE06_MHz": [21.9, 19.0, 18.7], "axis_of_b_in_HSE06": "-0.39 0.22 0.89"}], "agreement_between_methods": {"about": "Each is against HSE06. The overlap is 1 − Σ|s − s′|/Σ(|s| + |s′|) over all atoms, and is 1 where their spins are the same. The counts and the mean are over the shells above that have a principal value of 5 MHz or more in HSE06, and the mean is of the changes' sizes, in the principal value whose axis lies nearest to that of HSE06's largest.", "DD-PBE0": {"overlap_of_the_atoms'_spins": 0.98, "shells_with_the_same_sign_of_a": "7 of 7", "same_strongest_shell": true, "mean_change_in_the_largest_principal_value_percent": 6}, "r²SCAN": {"overlap_of_the_atoms'_spins": 0.98, "shells_with_the_same_sign_of_a": "7 of 7", "same_strongest_shell": true, "mean_change_in_the_largest_principal_value_percent": 7}, "PBEsol": {"overlap_of_the_atoms'_spins": 0.92, "shells_with_the_same_sign_of_a": "7 of 7", "same_strongest_shell": true, "mean_change_in_the_largest_principal_value_percent": 20}}, "host_crystal": {"space_group": "P6_3mc", "primitive_cell_Å": ["3.0779 0.0000 0.0000", "-1.5390 2.6655 0.0000", "0.0000 0.0000 10.0772"], "supercell_matrix": [[0, 4, 0], [2, -1, -1], [-5, -2, 0]], "nearest_image_Å": 12.3}, "run_times": ["a rough start in PBEsol or PBEsol+U, an HSE06 relaxation, and the couplings in HSE06 and then in the three other methods, and in PBEsol on a mesh, in VASP (160 atoms): 2,928 s on 16 vCPUs (AMD EPYC)."]}